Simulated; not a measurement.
{"material": "amorphous In₈₁Zn₁₉ oxide", "nominal_atomic_percent": {"In": 33.68, "O": 58.42, "Zn": 7.9}, "how_its_cells_were_made": "The learned potential PET-MAD-S 1.6 cooled 6 melts of about 101 atoms (starting temperature 3100 to 3300 K) at 68 to 210 K/ps, with its pressure corrected to DFT's, to 45% of their starting temperature, and then to 300 K in a few ps. VASP, in r²SCAN+rVV10 without spin, then relaxed each glass's atoms and volume at 0 K. Springs kept the hot anions from pairing. So fast a quench leaves more disorder than a real glass has, and the composition may really crystallise or unmix.", "cell": "Number 5 of 6. One cell's values scatter about the glass's.", "atoms_in_the_cell": {"In": 34, "O": 59, "Zn": 8}, "structure": {"method": "A learned potential's quench, last relaxed in r²SCAN+rVV10 by our DFT code.", "cubic_cell_side_angstrom": 11.031, "positions_angstrom": {"In": [[7.06, 8.2, 8.56], [1.55, 10.04, 9.52], [2.82, 0.36, 1.02], [9.56, 0.12, 1.79], [3.33, 2.46, 3.52], [3.77, 5.44, 5.83], [4.6, 10.49, 5.5], [6.49, 7.85, 5.37], [1.34, 7.57, 1.17], [9.28, 6.26, 1.98], [9.97, 8.49, 4.11], [0.39, 2.88, 2.05], [1.75, 0.76, 6.88], [8.64, 3.27, 4.29], [4.5, 2.52, 6.99], [3.95, 5.77, 9.06], [9.56, 2.75, 7.39], [10.45, 9.32, 7.2], [10.15, 0.59, 4.98], [4.0, 8.03, 3.19], [8.32, 3.05, 1.26], [6.52, 5.94, 0.05], [9.53, 5.15, 9.73], [7.1, 8.86, 2.45], [1.64, 3.05, 9.6], [5.98, 4.73, 3.44], [9.61, 8.41, 10.58], [6.89, 2.75, 9.45], [1.81, 10.43, 3.83], [7.48, 0.18, 6.81], [4.55, 8.51, 10.81], [9.17, 6.07, 6.22], [3.3, 5.04, 1.02], [1.17, 6.36, 7.61]], "O": [[10.55, 3.11, 9.21], [1.66, 5.45, 5.71], [4.92, 4.6, 7.5], [8.98, 9.0, 8.61], [8.09, 6.92, 10.07], [2.65, 6.49, 2.54], [8.53, 1.77, 5.83], [7.04, 2.85, 2.92], [5.63, 9.26, 4.01], [8.92, 8.34, 1.58], [9.86, 1.76, 3.32], [1.54, 1.02, 10.47], [7.89, 4.25, 10.69], [6.16, 9.82, 9.78], [5.73, 1.06, 6.07], [8.19, 1.14, 8.58], [10.54, 7.59, 5.88], [2.56, 2.42, 7.79], [1.66, 1.19, 2.56], [0.72, 10.33, 5.68], [7.32, 6.77, 6.96], [5.45, 7.93, 1.53], [0.55, 9.02, 11.01], [7.04, 1.63, 0.24], [10.05, 1.95, 0.71], [7.34, 4.79, 5.05], [1.21, 8.47, 8.06], [0.02, 7.02, 2.97], [0.22, 2.02, 6.18], [7.19, 5.73, 1.99], [9.95, 4.25, 5.68], [9.66, 4.25, 2.47], [1.5, 3.77, 3.61], [3.4, 10.45, 7.52], [6.22, 9.39, 6.84], [8.09, 7.63, 4.04], [5.02, 6.51, 4.49], [4.24, 3.53, 5.13], [7.96, 3.99, 8.06], [1.77, 3.7, 0.6], [3.0, 0.84, 4.99], [3.36, 6.92, 7.3], [3.1, 8.98, 4.93], [7.59, 10.86, 2.39], [3.02, 6.98, 10.92], [9.35, 10.57, 10.84], [10.73, 10.18, 3.23], [5.47, 7.16, 9.5], [4.88, 4.7, 10.65], [8.97, 10.05, 5.77], [10.24, 5.95, 8.02], [2.03, 5.01, 8.95], [2.6, 9.38, 2.12], [3.49, 10.2, 10.39], [4.36, 1.03, 2.24], [5.2, 1.79, 8.83], [0.18, 0.06, 8.31], [10.52, 6.36, 0.21], [4.33, 4.03, 2.47]], "Zn": [[4.74, 10.96, 8.93], [6.7, 4.83, 6.89], [1.28, 5.77, 3.77], [0.81, 3.68, 5.44], [6.22, 1.18, 2.07], [2.77, 8.7, 6.84], [7.59, 0.01, 10.24], [10.37, 1.07, 9.93]]}}, "density": {"method": "The volume that VASP's r²SCAN+rVV10 gave after the learned potential's quench.", "known_error": "It was 4% from the measured density (root mean square) in 45 oxide glasses and dense films.", "g_per_cm3": 6.64}, "thermal_conductivity": {"method": "Calculated by the harmonic theory of Allen and Feldman, in r²SCAN+rVV10 without spin, by our plane-wave PAW DFT code. That relaxed the cell's atoms again at its volume, to 0.003 eV/Å, and found its force constants by perturbation theory, at 500 eV and Γ. They were interpolated to 4×4×4 wavevectors, with the long-ranged forces of the Born charges. A mode's diffusivity sums its couplings to the others by the heat flux, and we gave that sum's delta function a Gaussian's standard deviation of 0.98 meV, which is four spacings of the lower half of the modes. The modes have Bose–Einstein statistics, and the structure is frozen at every temperature. Anharmonicity, the long free paths of sound waves, any electrons' heat and a film's interfaces are left out.", "known_error": "It usually reads low, and it failed its check on films. For about 55 bulk oxide glasses at room temperature, it gave a median 0.8 of the measured value, and 0.65 to 1.1 for eight in ten. About a quarter of those were measured as diffusivities, which we multiplied by our own heat capacities. For 19 oxide and nitride films the median was 0.8 too, but that range was 0.5 to 1.6, and it predicted the changes between one laboratory's films no better than assuming none. In–Zn and In–Ga–Zn oxides read 0.45 to 0.75, and no oxide of Hf or Zr could be checked. Other temperatures are nearly unchecked, and the cold values can be much lower still, as Si₃N₄'s was at 100 K.", "cautions": ["Some of these results are doubtful; see the notes after them."], "at_300_k_w_per_m_k": 0.807, "along_x_y_and_z_at_300_k_w_per_m_k": [0.81, 0.76, 0.853], "by_temperature_w_per_m_k": {"100 K": 0.467, "150 K": 0.605, "200 K": 0.7, "250 K": 0.764, "300 K": 0.807, "400 K": 0.859, "500 K": 0.886, "600 K": 0.902}, "notes_on_the_results": {"cautions": ["In this cell, the Bragg reflections are near or over our limit for a glass, so there may be some crystalline order."]}}, "dielectric_response": {"method": "Perturbation theory in r²SCAN+rVV10 by our DFT code, on a shifted 2×2×2 mesh, with the ions' part from the harmonic modes at Γ. One soft mode can dominate that part in a cell.", "known_error": "These weren't themselves checked against measurements. In 356 oxide cells both constants were a median 2% above those of a method in VASP, whose static constant erred by about 25% against measured oxides. That one was 1.6 to 1.8 times too high for five of nine films with much La or Zr, and only 0.4 to 0.6 of the four highest measured constants, those of Nb₂O₅, SrTa₂O₆, LaLuO₃ and a bismuth borate.", "electronic_dielectric_constant": 4.46, "static_dielectric_constant": 15.8, "mean_born_charges_e": {"In": 3.21, "O": -2.14, "Zn": 2.15}}, "notes_on_the_results": {"remarks": ["3 of the 6 melts showed Bragg peaks at first, and ended amorphous only when cooled again, faster."]}, "run_times": ["r²SCAN+rVV10 relaxation, perturbation theory with a field and Allen–Feldman sums in our DFT code (101 atoms): 689 s on 16 vCPUs (AMD EPYC)."]}